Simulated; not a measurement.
{"material": "amorphous Lu₀.₇Hf₀.₃O₁.₆₅ on 4H-SiC", "family": "amorphous insulators on GaN and silicon carbide", "design": {"channel": "4H-SiC", "host": "Lu", "guest": "Hf", "share": 0.3, "nitrogen": 0}, "what": "one cell of amorphous Lu₀.₇Hf₀.₃O₁.₆₅", "formula": "Hf11Lu26O61", "method": "Quenched from the melt with the learned potential PET-MAD, which also gave the vibrations, and relaxed with its cell in r²SCAN (our DFT code). The gap with vibrations is from one snapshot, so its difference from the gap at rest is noisy. A gap is at Γ. It passes over one filled level for every 20 anions, and up to as many empty ones that are spread over fewer than ten atoms. The optical permittivity is from r²SCAN in VASP.", "check_against_measurements": {"summary": "Barriers for holes were compared with 18 photoemission values from three groups, mostly of simple oxides on GaN. A change of insulator within one group's values was 0.63 eV off, against 1.03 eV for predicting no change, but among the metal oxides alone it was hardly better than predicting no change. Barriers for electrons failed the same check (1.6 eV off, no better than no change), and oxynitrides, the interface's own dipole and the other properties are unchecked.", "properties": {"barrier for holes": {"bar": "missed, with an error in a change of 0.63 eV, where 0.5 was allowed and predicting no change gives 1.03", "least_change_taken_as_resolved": "0.65 eV"}}, "failed": {"barrier for electrons": "an error in a change of 1.63 eV, against a bar of 0.50 and 1.60 for predicting no change"}}, "known_limit": "Against 12 measured cases on GaN and SiC, ten of this method's conduction edges were within about 0.8 eV, as often high as low. MgO's was about 3 eV too low, and that of an oxide of Al and Ti 1.5 eV too high. So a change in the barrier for electrons between insulators was no better than predicting none.", "caveats": ["By our own rule, a cell is partly crystallised if its cations' strongest Bragg peak is over half a perfect crystal's. Glassy ones have 0.15 to 0.4 of it, and some lie between.", "The hybrid's gaps of these glasses can miss those of real films by about 2 eV either way. Silica's is 9.9 eV against a measured 8.9 (Afanas'ev and Stesmans, 2000), and MgO's barriers on GaN are 2.3 eV for holes and 0.1 for electrons, against a measured 1.2 and 2.8 (Supardan and colleagues, 2019)."], "quench_ps": 13.8, "partly_crystallised": false, "density_g_cm3": 9.141, "optical_permittivity_zz": 3.8, "gap_ev": {"r2scan": 4.114, "hse06": 5.246, "dielectric_dependent_pbe0": 6.107, "dielectric_dependent_pbe0_with_vibrations": 5.807}, "cations": {"Hf": {"anions_around": 6.091, "median_bond_angstrom": 2.081}, "Lu": {"anions_around": 6.077, "median_bond_angstrom": 2.239}}, "largest_force_left_ev_angstrom": 0.035, "structure_from_learned_potential": {"lattice_angstrom": [[11.071, 0.0, 0.0], [0.0, 11.071, 0.0], [0.0, 0.0, 11.071]], "sites_fractional": [["O", 0.306, 0.7572, 0.9571], ["Lu", 0.5738, 0.1001, 0.9781], ["O", 0.5056, 0.2647, 0.9053], ["O", 0.7668, 0.772, 0.8762], ["Lu", 0.342, 0.5284, 0.3793], ["Lu", 0.8296, 0.2556, 0.4324], ["O", 0.4933, 0.4101, 0.4556], ["Lu", 0.2407, 0.887, 0.3903], ["O", 0.7357, 0.5245, 0.0131], ["O", 0.1373, 0.1553, 0.6173], ["Hf", 0.9127, 0.2299, 0.9235], ["O", 0.6682, 0.2148, 0.5719], ["O", 0.9317, 0.4956, 0.2716], ["O", 0.4099, 0.9134, 0.5274], ["O", 0.4507, 0.186, 0.1297], ["Hf", 0.0451, 0.0106, 0.6646], ["Hf", 0.3187, 0.1161, 0.2348], ["Lu", 0.383, 0.3619, 0.043], ["O", 0.259, 0.7026, 0.47], ["Lu", 0.7923, 0.4048, 0.1676], ["O", 0.1419, 0.8052, 0.2397], ["O", 0.4073, 0.4837, 0.211], ["Lu", 0.5574, 0.5677, 0.1305], ["Hf", 0.0921, 0.4548, 0.9343], ["O", 0.1887, 0.0648, 0.3566], ["O", 0.2568, 0.7972, 0.6896], ["O", 0.6934, 0.8835, 0.3569], ["O", 0.2335, 0.0174, 0.1039], ["O", 0.7299, 0.9437, 0.5943], ["Lu", 0.0915, 0.7305, 0.585], ["Lu", 0.5023, 0.3093, 0.6284], ["O", 0.5349, 0.7518, 0.0693], ["Hf", 0.0295, 0.6584, 0.2318], ["O", 0.88, 0.7389, 0.1633], ["O", 0.2516, 0.2818, 0.2743], ["O", 0.9179, 0.0758, 0.7889], ["O", 0.4077, 0.9429, 0.271], ["O", 0.4273, 0.1597, 0.3919], ["O", 0.4013, 0.5903, 0.701], ["Lu", 0.7004, 0.8001, 0.1912], ["Lu", 0.3804, 0.9652, 0.7419], ["Hf", 0.4047, 0.7368, 0.5806], ["Hf", 0.6389, 0.3808, 0.9199], ["O", 0.0514, 0.5912, 0.0632], ["O", 0.9985, 0.8342, 0.7229], ["O", 0.1098, 0.5323, 0.5915], ["Lu", 0.0785, 0.3565, 0.2167], ["O", 0.684, 0.0315, 0.8272], ["Lu", 0.6539, 0.5463, 0.4421], ["Lu", 0.1461, 0.7964, 0.8586], ["O", 0.5959, 0.3761, 0.1207], ["O", 0.488, 0.6507, 0.4473], ["O", 0.9276, 0.5216, 0.8414], ["O", 0.1538, 0.5992, 0.8264], ["O", 0.2723, 0.3913, 0.8494], ["O", 0.7074, 0.3806, 0.3443], ["O", 0.7107, 0.9736, 0.079], ["Lu", 0.0571, 0.9508, 0.1366], ["Hf", 0.2517, 0.4988, 0.7072], ["O", 0.296, 0.3514, 0.6049], ["O", 0.1497, 0.5248, 0.3187], ["O", 0.6761, 0.1373, 0.3109], ["Hf", 0.004, 0.4932, 0.4494], ["O", 0.4905, 0.5078, 0.9532], ["O", 0.1883, 0.0073, 0.7922], ["Lu", 0.2145, 0.2291, 0.4625], ["O", 0.8983, 0.092, 0.5458], ["Hf", 0.7601, 0.105, 0.6803], ["Lu", 0.5434, 0.0007, 0.4074], ["O", 0.4399, 0.9769, 0.9275], ["O", 0.061, 0.2911, 0.8402], ["O", 0.8538, 0.4266, 0.53], ["O", 0.9126, 0.9897, 0.2684], ["O", 0.1946, 0.3807, 0.0646], ["Lu", 0.4571, 0.6801, 0.8787], ["O", 0.615, 0.4317, 0.7431], ["Lu", 0.8027, 0.4745, 0.7059], ["O", 0.8948, 0.2477, 0.2451], ["Lu", 0.2346, 0.2118, 0.7686], ["O", 0.0454, 0.3175, 0.4199], ["O", 0.7298, 0.6316, 0.6084], ["O", 0.07, 0.9085, 0.5075], ["O", 0.9558, 0.3629, 0.0425], ["O", 0.7849, 0.2874, 0.8048], ["Lu", 0.8686, 0.9183, 0.4407], ["Lu", 0.8423, 0.9427, 0.9229], ["Lu", 0.6992, 0.7908, 0.7015], ["Lu", 0.8804, 0.651, 0.9747], ["O", 0.0047, 0.8456, 0.9821], ["Hf", 0.802, 0.1042, 0.1798], ["O", 0.6755, 0.6207, 0.2673], ["O", 0.977, 0.6833, 0.4267], ["O", 0.5118, 0.801, 0.7296], ["O", 0.4067, 0.1477, 0.6975], ["Lu", 0.38, 0.8799, 0.078], ["O", 0.7441, 0.2279, 0.0309], ["Lu", 0.5409, 0.2943, 0.2964], ["O", 0.9383, 0.0837, 0.0382]]}, "structure_after_r2scan": {"lattice_angstrom": [[11.034, 0.302, -0.239], [0.302, 11.185, -0.198], [-0.239, -0.198, 11.04]], "sites_fractional": [["O", 0.3121, 0.7642, 0.9546], ["Lu", 0.579, 0.099, 0.9741], ["O", 0.4982, 0.2625, 0.9067], ["O", 0.7806, 0.7701, 0.8707], ["Lu", 0.3344, 0.5219, 0.3743], ["Lu", 0.8422, 0.2541, 0.4354], ["O", 0.4924, 0.4062, 0.4492], ["Lu", 0.2525, 0.8887, 0.3875], ["O", 0.7239, 0.5181, 0.0082], ["O", 0.1217, 0.1695, 0.6187], ["Hf", 0.9134, 0.2274, 0.9278], ["O", 0.6729, 0.2214, 0.5708], ["O", 0.9242, 0.5051, 0.271], ["O", 0.4143, 0.9023, 0.5294], ["O", 0.4549, 0.1845, 0.1359], ["Hf", 0.0497, 0.0182, 0.6643], ["Hf", 0.3302, 0.1203, 0.2447], ["Lu", 0.3805, 0.3628, 0.0463], ["O", 0.2595, 0.7057, 0.4639], ["Lu", 0.7866, 0.4064, 0.17], ["O", 0.1407, 0.804, 0.2422], ["O", 0.3818, 0.5073, 0.1986], ["Lu", 0.5399, 0.572, 0.1361], ["Hf", 0.0899, 0.4463, 0.9346], ["O", 0.1967, 0.069, 0.3544], ["O", 0.2604, 0.7953, 0.6917], ["O", 0.7002, 0.8815, 0.3506], ["O", 0.2417, 0.0247, 0.1083], ["O", 0.7087, 0.9504, 0.5832], ["Lu", 0.0991, 0.7414, 0.5746], ["Lu", 0.4964, 0.3029, 0.616], ["O", 0.5408, 0.7507, 0.0619], ["Hf", 0.03, 0.6631, 0.2303], ["O", 0.8746, 0.7347, 0.1531], ["O", 0.2593, 0.2898, 0.2919], ["O", 0.9184, 0.0734, 0.7913], ["O", 0.4168, 0.942, 0.2739], ["O", 0.4454, 0.1559, 0.4008], ["O", 0.3945, 0.5862, 0.6996], ["Lu", 0.6983, 0.7985, 0.1835], ["Lu", 0.3826, 0.9623, 0.7383], ["Hf", 0.4063, 0.7272, 0.5819], ["Hf", 0.6277, 0.377, 0.9181], ["O", 0.0491, 0.5831, 0.0659], ["O", 0.0007, 0.8441, 0.7141], ["O", 0.1112, 0.5449, 0.5858], ["Lu", 0.0769, 0.361, 0.2177], ["O", 0.687, 0.0271, 0.8214], ["Lu", 0.6524, 0.544, 0.439], ["Lu", 0.1449, 0.7878, 0.8573], ["O", 0.5849, 0.3814, 0.1304], ["O", 0.4828, 0.6423, 0.4428], ["O", 0.923, 0.507, 0.8388], ["O", 0.145, 0.5971, 0.8328], ["O", 0.2625, 0.392, 0.8525], ["O", 0.7133, 0.3778, 0.3467], ["O", 0.7176, 0.9748, 0.0762], ["Lu", 0.0713, 0.9588, 0.1417], ["Hf", 0.2469, 0.5015, 0.711], ["O", 0.2928, 0.3506, 0.6088], ["O", 0.1391, 0.5283, 0.323], ["O", 0.6958, 0.1362, 0.3177], ["Hf", 0.9914, 0.5045, 0.4489], ["O", 0.4795, 0.5065, 0.9528], ["O", 0.1969, 0.0183, 0.7857], ["Lu", 0.2067, 0.2312, 0.4692], ["O", 0.8934, 0.0836, 0.5482], ["Hf", 0.7587, 0.1046, 0.6794], ["Lu", 0.5547, 0.9907, 0.4276], ["O", 0.4456, 0.9799, 0.9254], ["O", 0.0608, 0.2781, 0.8501], ["O", 0.8535, 0.4331, 0.5331], ["O", 0.9217, 0.9873, 0.2691], ["O", 0.1917, 0.364, 0.0678], ["Lu", 0.4626, 0.6779, 0.8769], ["O", 0.6011, 0.4246, 0.7424], ["Lu", 0.7883, 0.4643, 0.7075], ["O", 0.9007, 0.2483, 0.2454], ["Lu", 0.2371, 0.2133, 0.7678], ["O", 0.042, 0.3291, 0.4222], ["O", 0.7148, 0.6282, 0.6148], ["O", 0.0861, 0.9187, 0.5056], ["O", 0.9504, 0.365, 0.0453], ["O", 0.7803, 0.283, 0.8061], ["Lu", 0.8763, 0.9124, 0.4322], ["Lu", 0.8529, 0.9399, 0.922], ["Lu", 0.7011, 0.7978, 0.6982], ["Lu", 0.8674, 0.6336, 0.9756], ["O", 0.0206, 0.8517, 0.9877], ["Hf", 0.8092, 0.1049, 0.1803], ["O", 0.6737, 0.6197, 0.266], ["O", 0.9648, 0.7027, 0.4242], ["O", 0.5163, 0.7932, 0.7325], ["O", 0.4066, 0.1404, 0.6869], ["Lu", 0.388, 0.8903, 0.0721], ["O", 0.7407, 0.2299, 0.0322], ["Lu", 0.5545, 0.2816, 0.3012], ["O", 0.9419, 0.0842, 0.0412]]}, "run_times": ["r²SCAN and HSE06 on the channel's crystal in our DFT code (8 atoms): 8 s on 16 vCPUs (Intel Xeon).", "melt, quench and vibrations of the glass with PET-MAD, 6 runs (98 atoms): 1,496 to 2,487 s each on 4 vCPUs (AMD EPYC, Intel Xeon).", "r²SCAN relaxation of the glass in our DFT code, 6 runs (98 atoms): 164 to 827 s each on 16 vCPUs (AMD EPYC, Intel Xeon).", "levels of the glass in our DFT code, once with HSE06 and twice with dielectric-dependent PBE0, 6 runs (98 atoms): 479 to 1,295 s each on 16 vCPUs (AMD EPYC, Intel Xeon).", "melt and quench of the insulator on the channel with PET-MAD, 10 runs (270 atoms): 1,225 to 4,466 s each on 16 vCPUs (AMD EPYC, Intel Xeon).", "r²SCAN relaxation of the stack in our DFT code, 10 runs (366 atoms): 213 to 1,420 s each on 16 vCPUs (AMD EPYC, Intel Xeon)."]}